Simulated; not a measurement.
{"formula": "TlBiSe2", "space_group": "R-3m", "property": "relaxed structure and formation energy", "method": {"name": "r²SCAN+rVV10", "program": "dft", "known_error": "On compounds with a large volume per atom in our tests, it missed measured formation enthalpies by 0.06 eV per atom and volumes by 1.7% on average. Its competing phases and elements may have used any of our builds. Put on one zero, their energies agreed within 0.13 meV per atom in nine of ten, but about one magnetic run in fifty ended in another state."}, "notes": ["A learned potential took the relaxation's first steps, and DFT finished it. No distortion of lower symmetry was looked for, except any that an order of spins or orbitals brings, so the crystal may be unstable against one.", "The values with spin–orbit coupling rest on a further run, with no atom moved. All the others leave it out. In our tests on four compounds of Pb, formation energies lay 0.12 eV per atom below measured enthalpies on average without the coupling, and 0.03 below with it.", "The hull is built from a list of measured and predicted phases of these elements, in the same method. Most of those were relaxed by a learned potential and then loosely by DFT, which in a few left the potential's cell as it was.", "Without spin–orbit coupling, which lowers free atoms of Tl, Pb, Bi and Po, the cohesive energy is too high.", "The formation energy is relative to hcp Tl, rhombohedral Bi and trigonal Se.", "Its two gaps alone don't show whether spin–orbit coupling has inverted the bands.", "Without spin–orbit coupling, the gap in r²SCAN+rVV10 of a compound of Pb, Bi or Po can be far wider than the real one, as it is in PbTe and Bi₂Te₃.", "With spin–orbit coupling a gap in r²SCAN+rVV10 is usually too narrow, unless the bands are inverted, so it needn't be nearer the real one than the gap without."], "caution": "Some of these results are doubtful; see the notes after them.", "values": {"formation_energy_eV_per_atom": -0.505, "energy_above_hull_meV_per_atom": 0, "cohesive_energy_eV_per_atom": 3.08, "band_gap_eV": 0.34, "gap_is_direct": true, "least_direct_gap_eV": 0.34, "density_g_per_cm3": 8.05, "volume_Å3_per_atom": 29.48, "magnetic_order": "none", "formation_energy_with_spin_orbit_eV_per_atom": -0.404, "band_gap_with_spin_orbit_eV": 0.18, "least_direct_gap_with_spin_orbit_eV": 0.18, "dimensions_of_bonding": 3, "is_polar": false, "nearest_neighbours_Å": {"Bi–Se": 2.96, "Tl–Se": 3.24}, "neighbours": {"Tl": "6 Se at 3.24 Å [TlSe₆ octahedron, angles 82 to 98°]", "Bi": "6 Se at 2.96 Å [BiSe₆ octahedron]", "Se": "3 Bi at 2.96 Å and 3 Tl at 3.24 Å"}, "lowest_mixture_of_other_formulas": [{"formula": "Tl2Bi8Se13", "space_group": "C2/m", "share_of_atoms": 0.657, "formation_energy_eV_per_atom": -0.459, "structure_is_by_analogy": true}, {"formula": "Tl9BiSe6", "space_group": "I4/m", "share_of_atoms": 0.343, "formation_energy_eV_per_atom": -0.451, "structure_is_from": "the Materials Project"}], "energy_above_that_mixture_meV_per_atom": -48}, "structure": {"cell": {"a": 4.248, "c": 22.634}, "sites": [["Tl", "3a", 0, 0, 0], ["Bi", "3b", 0, 0, 0.5], ["Se", "6c", 0, 0, 0.2396]], "relaxed_in": "r²SCAN+rVV10", "before_relaxation": {"source": "a calculated one from the Materials Project", "space_group": "R-3m", "cell": {"a": 4.282, "c": 22.755}, "sites": [["Tl", "3a", 0, 0, 0], ["Bi", "3b", 0, 0, 0.5], ["Se", "6c", 0, 0, 0.2388]]}}, "measured": ["The measured topological class is that of a strong topological insulator, by angle-resolved photoemission, on a single crystal (Sato et al., arXiv:1006.2437, 2010).", "The measured melting point is 995 K (quoted by Zaleska and Gaweł, Archives of Metallurgy, 2001).", "The measured thermal conductivity of the lattice is 1.1 W/(m K), the lattice's part, at 300 K (Maria et al., Journal of the American Chemical Society, 2023).", "A measured gap includes the effects of vibrations and of spin–orbit coupling, which usually narrow it, and an optical one is lower again by the exciton's binding. Where the gap is indirect, a value that isn't said to be direct or indirect may be the lowest direct gap."], "notes_on_the_results": {"notes": ["With a gap as narrow as this crystal's, r²SCAN+rVV10 can put the wrong valley lowest, as it does in Ge.", "Through its 6 Se, Tl shares edges with 6 Tl and 6 Bi, and corners with 6 Bi. Through its 6 Se, Bi shares edges with 6 Tl and 6 Bi, and corners with 6 Tl.", "Learned potentials relaxed some other structures of this formula and put them higher, and DFT didn't calculate them. The nearest is in space group P4/mmm, and is estimated to lie about 185 meV per atom higher.", "The relaxed crystal is itself among the listed phases, one from the Materials Project, and the Materials Project or the COD lists a sample in its space group.", "No moments survive from a start with parallel spins.", "The band gap is direct, at Γ."]}, "run_times": {"relaxation_and_ground_state": ["r²SCAN+rVV10 single point, 4 runs (4 atoms): from 4 s (108 k-points, spin-polarised, light settings) to 6 s (81 k-points, spin-polarised) on 4 vCPUs (AMD EPYC), summing to 19 s.", "r²SCAN+rVV10 relaxation, 2 runs (4 atoms): 7 s (196 k-points, 6 steps) and 7 s (392 k-points, 5 steps) on 4 vCPUs (AMD EPYC).", "r²SCAN+rVV10 single point with band energies, 3 runs (4 atoms, 242 k-points): from 4 s (bands at 14 k-points) to 12 s (bands at 150 k-points) on 4 vCPUs (AMD EPYC), summing to 20 s.", "r²SCAN+rVV10+SOC single point with band energies (4 atoms, 108 k-points, bands at 8 k-points): 9 s on 4 vCPUs (AMD EPYC).", "r²SCAN+rVV10+SOC single point with band energies (4 atoms, 108 k-points, with a search for the band edges over many further k-points): 7 s on 16 vCPUs (AMD EPYC).", "Together these used 6.0 vCPU-minutes."]}}